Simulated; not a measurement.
{"formula": "Li4ZnCl6", "space_group": "Cc", "property": "band gap", "method": {"name": "HSE06, without phonons or spin–orbit coupling, but for the values that name the coupling", "program": "dft"}, "values": {"band_gap_eV": 6.5, "gap_type": "direct", "valence_top_at": "Γ", "conduction_bottom_at": "Γ", "least_direct_gap_eV": 6.5, "band_gap_with_spin_orbit_eV": 6.47}, "structure": {"cell": {"a": 11.684, "b": 7.05, "c": 12.239, "beta": 107.24}, "sites": [["Li", "4a", 0, 0.0441, 0], ["Li", "4a", 0.1508, 0.3852, 0.5321], ["Li", "4a", 0.1723, 0.1569, 0.8286], ["Li", "4a", 0.3366, 0.2431, 0.1728], ["Zn", "4a", 0.4105, 0.2732, 0.7551], ["Cl", "4a", 0.0328, 0.2164, 0.6403], ["Cl", "4a", 0.0948, 0.1611, 0.3704], ["Cl", "4a", 0.1615, 0.2769, 0.0108], ["Cl", "4a", 0.3003, 0.4913, 0.3012], ["Cl", "4a", 0.3508, -0.0015, 0.8142], ["Cl", "4a", 0.3612, 0.2674, 0.5653]], "relaxed_in": "r²SCAN", "starting_structure": "a calculated one from the Alexandria database"}, "ground_state": {"method": "r²SCAN", "program": "dft", "energy_above_hull_meV_per_atom": 41, "band_gap_eV": 5.72, "magnetic_order": "none"}, "notes_on_the_results": {"notes": ["The gap with spin–orbit coupling is HSE06's, less the 0.03 eV that the coupling takes from the gap in r²SCAN on this structure."], "on_the_method": {"known_error": "In our tests on 19 halides to which it gave over 6 eV, HSE06 was 2 eV narrower than the measured gap on average."}}, "run_times": {"this_property": ["HSE06 single point with band energies (22 atoms, 15 k-points, bands at 5 k-points): 24 s on 16 vCPUs (Intel Xeon).", "r²SCAN+SOC single point with band energies (22 atoms, 24 k-points, with a search for the band edges over many further k-points): 2.5 min on 16 vCPUs (Intel Xeon).", "Together these used 46 vCPU-minutes.", "Of these, the runs added for a study of the band edges with spin–orbit coupling (methods run: r²SCAN+SOC) used 40 vCPU-minutes.", "A calculation may also rest on runs that weren't added for it."]}}